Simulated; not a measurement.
{"formula": "Ti2AgC", "space_group": "P6_3/mmc", "property": "magnetic moments under pressure", "method": {"name": "r²SCAN, from cells of slightly less and more volume with the shape and atoms relaxed, at 0 K", "program": "dft", "known_error": "In our tests of r²SCAN on three strongly magnetic metals, the net moment's fall with pressure was within 12% of the measured one in two of them, but three times too small in YFe₂, and in 29 crystals whose d ln m/d ln V was 1 or more, another meta-GGA found no magnetic order in half, and typically differed by a factor of two in the rest."}, "caution": "The crystal's structure or ground state is in some doubt; see the notes after the results.", "structure": {"cell": {"a": 3.042, "c": 14.092}, "sites": [["Ti", "4f", "1/3", "2/3", 0.582], ["Ag", "2c", "1/3", "2/3", 0.25], ["C", "2a", 0, 0, 0]], "relaxed_in": "r²SCAN", "starting_structure": "a calculated one, made by putting other elements into a structure from the Materials Project or the Crystallography Open Database and relaxing it with the learned potential PET-OMat"}, "values": {"log_moment_slope_with_log_volume": 3.2, "hydrostatic_bulk_modulus_GPa": 131}, "ground_state": {"method": "r²SCAN", "program": "dft", "energy_above_hull_meV_per_atom": 55, "magnetic_order": "ferromagnetic", "kind_of_order_is_decided_in_this_method": false}, "notes_on_the_results": {"notes": ["With 2% less and more volume (steps of 0.02 in ln V), and the shape and atoms relaxed, in the same magnetic order, the pressure changes by +2.76 and −2.46 GPa, which is a bulk modulus of 131 GPa. Each 1% of volume changes a by 0.29% and c by 0.42%.", "The integral of the spin density's size, which is 0.15 μB per atom, changes by −6.25% when squeezed and by +6.55% when stretched, so d ln m/d ln V is 3.20. The net moment changes by −0.032 and +0.033 μB per formula unit.", "The remaining notes are on the crystal's structure and ground state.", "The magnetic order is undecided, since a rougher run with opposed spins, which are slight within the atomic spheres, ended near or below parallel spins and wasn't followed up. DFT often gives a metal weak moments that the real one lacks, so this one's may not be real."]}, "run_times": {"this_property": ["r²SCAN relaxation in a fixed cell, 5 runs (8 atoms, 1,024 k-points, spin-polarised): from 15 s (1 step) to 41 s (3 steps) on 16 vCPUs (Intel Xeon), summing to 2.3 min."]}}